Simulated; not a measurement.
{"formula": "Ca2MgSi2O7", "space_group": "P-42_1m", "property": "Seebeck coefficient against doping and temperature", "of": {"carriers": "electrons"}, "method": {"name": "Boltzmann equation at a constant relaxation time, on HSE06's bands with spin–orbit coupling, as our own script fitted them to its levels and r²SCAN's", "program": "The DFT code and BoltzTraP2 26.3.1"}, "notes": ["BoltzTraP2 interpolated the bands from 85 k-points that symmetry leaves distinct, and misses further points near the edges by about 1 meV.", "Each mass is that of one parabolic band with as many electrons and the same conductivity or Seebeck coefficient.", "The values without an axis are for grains of all orientations side by side.", "While one sign of carrier conducts, the coefficient depends on how the relaxation time changes with energy, and not on its length. The second set of values has scattering in proportion to the density of states, which in doped crystals missed measurements by more, nearly always falling short, and sometimes had the wrong sign.", "The highest power factor is sought among the dopings of 10¹⁷ to 10²¹ per cm³ that give the coefficient the carriers' own sign, and leave the Fermi level within 0.5 eV of the gap.", "Doping only moves the Fermi level in the static crystal's bands, which is crude at 10²¹ per cm³. Phonon drag and polarons are left out, and whether the crystal can be so doped or so heated isn't calculated.", "The remaining notes are on the crystal's structure and ground state.", "The gap in r²SCAN is typically 20 to 30% too narrow, by our tests."], "caution": "Some of these results are doubtful; see the notes after them.", "structure": {"cell": {"a": 7.821, "c": 4.984}, "sites": [["Ca", "4e", 0.1682, 0.6682, 0.4956], ["Mg", "2a", 0, 0, 0], ["Si", "4e", 0.3591, 0.8591, 0.0689], ["O", "2c", 0, 0.5, 0.8141], ["O", "4e", 0.3582, 0.8582, 0.7477], ["O", "8f", 0.0819, 0.1847, 0.7813]], "relaxed_in": "r²SCAN", "starting_structure": "a calculated one from the Materials Project"}, "values": {"net_doping_per_cm3": [1e+18, 1e+19, 1e+20, 1e+21], "seebeck_coefficient_microvolt_per_K": {"300 K": [-399, -209, -67, null], "600 K": [-490, -294, -121, null], "900 K": [-543, -347, -163, null]}, "seebeck_coefficient_with_scattering_by_density_of_states_microvolt_per_K": {"300 K": [-350, -166, -43, null], "600 K": [-441, -247, -85, null], "900 K": [-493, -297, -120, null]}, "seebeck_coefficient_by_axis_microvolt_per_K": {"a": {"300 K": [-399, -209, -67, null], "600 K": [-490, -294, -121, null], "900 K": [-543, -347, -163, null]}, "c": {"300 K": [-399, -209, -67, null], "600 K": [-490, -294, -122, null], "900 K": [-543, -347, -164, null]}}, "conductivity_over_relaxation_time_1e18_per_ohm_m_s": {"300 K": [0.058, 0.57, 5.5, null], "600 K": [0.056, 0.56, 5.4, null], "900 K": [0.054, 0.54, 5.3, null]}, "conductivity_over_relaxation_time_by_axis_1e18_per_ohm_m_s": {"a": {"300 K": [0.06, 0.6, 5.7, null], "600 K": [0.058, 0.58, 5.6, null], "900 K": [0.057, 0.56, 5.5, null]}, "c": {"300 K": [0.053, 0.53, 5.0, null], "600 K": [0.051, 0.51, 5.0, null], "900 K": [0.05, 0.5, 4.8, null]}}, "fermi_level_above_the_conduction_band_bottom_eV": {"300 K": [-0.05, 0.02, 0.15, null], "600 K": [-0.16, -0.04, 0.14, null], "900 K": [-0.3, -0.11, 0.12, null]}, "conductivity_mass_in_electron_masses": {"300 K": [0.49, 0.49, 0.51, null], "600 K": [0.5, 0.51, 0.52, null], "900 K": [0.52, 0.52, 0.54, null]}, "seebeck_mass_in_electron_masses": {"300 K": [0.48, 0.48, 0.49, null], "600 K": [0.49, 0.49, 0.49, null], "900 K": [0.49, 0.49, 0.5, null]}, "highest_power_factor_over_relaxation_time_1e10_W_per_m_K2_s": {"300 K": 2.9, "600 K": 8.0, "900 K": 14}, "doping_at_that_power_factor_per_cm3": {"300 K": 3e+19, "600 K": 8e+19, "900 K": 2e+20}, "seebeck_coefficient_at_that_power_factor_microvolt_per_K": {"300 K": -129, "600 K": -136, "900 K": -135}, "gap_of_these_bands_eV": 6.28}, "ground_state": {"method": "r²SCAN", "program": "dft", "energy_above_hull_meV_per_atom": 21, "magnetic_order": "none"}, "notes_on_the_results": {"notes": ["The bands are r²SCAN's, corrected by a fit to HSE06's own levels at 37 k-points. Near the edges the fit misses a point that is left out of it by about 2 meV, on average.", "The bands have a gap of 6.28 eV, against a gap of 5.23 eV in r²SCAN with spin–orbit coupling.", "Within 0.3 eV of their bottom, the conduction bands have minima at Γ (one valley).", "A null Seebeck coefficient at one doping is where the Fermi level would lie over 0.5 eV beyond the gap, which wasn't calculated."], "on_the_method": {"known_error": "In our only tests with gaps over 1 eV in r²SCAN, on three oxides and TiCoSb, whose gaps reach 2.2 eV, it fell short of all 14 measured coefficients, typically by a third."}}, "run_times": {"this_property": ["r²SCAN+SOC single point with band energies, 5 runs (24 atoms, 45 k-points): from 19 s (bands at 1 k-point) to 93 s (bands at 83 k-points) on 16 vCPUs (AMD EPYC), summing to 3.9 min.", "Gaussian-process model of a hybrid's correction to the bands, 3 runs: 1 s each on 4 vCPUs, summing to 3 s.", "HSE06+SOC single point with band energies, 3 runs (24 atoms, 16 k-points, light settings): from 3.0 min (bands at 9 k-points) to 4.3 min (bands at 12 k-points) on 32 vCPUs (AMD EPYC), summing to 11 min.", "BoltzTraP2, band interpolation and Boltzmann transport (24 atoms, 36 bands, 85 irreducible k-points): 4 s on 4 vCPUs (AMD EPYC).", "BoltzTraP2, band interpolation and search for valleys (24 atoms, 36 bands, 85 irreducible k-points): 1 s on 4 vCPUs (AMD EPYC).", "Together these used 6.9 vCPU-hours."]}}